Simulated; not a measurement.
{"formula": "Ca2NiAu", "space_group": "Amm2", "property": "Bader charges", "method": {"name": "r²SCAN, with Bader's analysis of the density", "program": "our DFT code", "known_error": "In our tests on over 100 crystals, our DFT code's and VASP's mean charges of an element differed by 0.01 e in the median, and by about 0.3 e at most, in perchlorates, where our DFT code's match a calculation with all the electrons."}, "notes": ["A Bader charge is not an oxidation state: in a salt it's usually smaller, and in an alloy it also counts how the atoms share the space.", "Our own script averages the atoms' charges, and gives any maximum of the density on a bond between two like atoms of a non-metal or metalloid to those atoms.", "Electrons between the atoms, as in an electride, count as an atom's unless the density has a maximum there.", "The values leave out spin–orbit coupling."], "structure": {"cell": {"a": 4.262, "b": 4.127, "c": 10.695}, "sites": [["Ca", "2a", 0, 0, 0], ["Ca", "2b", 0.5, 0, 0.2863], ["Ni", "2a", 0, 0, 0.7074], ["Au", "2b", 0.5, 0, 0.5771]], "relaxed_in": "r²SCAN", "starting_structure": "a calculated one from the Alexandria database"}, "values": {"mean_charges_e": {"Ca": 1.34, "Ni": -1.1, "Au": -1.58}, "mean_basin_volumes_Å3": {"Ca": 15.2, "Ni": 28.6, "Au": 35.1}}, "ground_state": {"method": "r²SCAN", "program": "our DFT code", "energy_above_hull_meV_per_atom": 74, "magnetic_order": "none"}, "run_times": {"this_property": ["Our DFT code, r²SCAN single point with Bader charges (4 atoms, 2,304 k-points): 47 s on 4 vCPUs (AMD EPYC)."]}}